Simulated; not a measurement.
{"formula": "HfZrCoCu", "space_group": "F-43m", "property": "magnetic ground state among collinear orders", "method": {"name": "r²SCAN", "program": "dft", "known_error": "On metals of V to Ni other than oxides and halides in our tests, it told rightly whether a magnet has a net moment or is an antiferromagnet in 82 of 96, made strong magnets' net moments 14% too large on average, and gave moments to 13 of 22 that have no magnetic order. Its competing phases and elements may have used any of our builds. Put on one zero, their energies agreed within 0.13 meV per atom in nine of ten, but about one magnetic run in fifty ended in another state."}, "notes": ["The moments are spins alone, and a site's is that within a sphere whose radius is about 0.4 of its atom's shortest bond.", "The values with spin–orbit coupling rest on a further run, with no atom moved and the spins started along c. All the others leave it out.", "The polarisation is averaged over about 0.1 eV.", "Moments that are too large can reverse the polarisation's sign, as they do in iron.", "r²SCAN puts the magnetic metals Cr, Fe and Co too low in energy beside many of their compounds, so one that has been made can seem unstable, most of all where that element is among its competing phases.", "In our tests r²SCAN made most magnetic metals' net moments too large, a few by over half. A weak moment can be several times too large, and even a large one may not be real."], "caution": "Some of these results are doubtful; see the notes after them.", "structure": {"cell": {"a": 6.435}, "sites": [["Hf", "4a", 0, 0, 0], ["Zr", "4b", 0.5, 0.5, 0.5], ["Co", "4c", 0.25, 0.25, 0.25], ["Cu", "4d", 0.75, 0.75, 0.75]], "relaxed_in": "r²SCAN", "starting_structure": "a calculated one from the Alexandria database"}, "values": {"magnetic_order": "ferromagnetic", "kind_of_order_is_decided_in_this_method": true, "net_moment_μB_per_formula_unit": 0.4, "magnetisation_T": 0.069, "site_moments_μB": {"Hf": -0.24, "Zr": -0.28, "Co": 1.53, "Cu": -0.07}, "spin_polarisation_at_fermi_level_percent": 14, "with_spin_orbit": {"sizes_of_spin_moments_μB": {"Hf": 0.24, "Zr": 0.27, "Co": 1.52}, "net_spin_moment_μB_per_formula_unit": 0.41}, "without_it_on_the_same_k_points": {"sizes_of_spin_moments_μB": {"Hf": 0.24, "Zr": 0.28, "Co": 1.53}, "net_spin_moment_μB_per_formula_unit": 0.4}, "list_of_orders": [{"order": "parallel spins", "energy_meV_per_magnetic_atom": 0}, {"order": "spins opposed in 1/4 of the Co–Co pairs at 4.55 Å and half at 6.43 Å", "energy_meV_per_magnetic_atom": 35}, {"order": "spins opposed in half of the Co–Co pairs at 4.55 Å and all at 6.43 Å", "energy_meV_per_magnetic_atom": 63}, {"order": "spins opposed in 2/3 of the Co–Co pairs at 4.55 Å and none at 6.43 Å", "energy_meV_per_magnetic_atom": 69}]}, "ground_state": {"method": "r²SCAN", "program": "dft", "energy_above_hull_meV_per_atom": 72}, "notes_on_the_results": {"notes": ["By their coarse meshes of k-points, the list's energies can be several meV off.", "The opposed moments on Zr are too small to count in the order's name, and over 0.5 μB they would make it ferrimagnetic.", "This is the lowest state found from six collinear starts. The list's distances and energies, per Co, are from rougher runs with fewer k-points, on the structure relaxed from parallel spins. With the two compared states relaxed and with the full k-points, the best other state of short period (spins opposed in half of the pairs at 4.55 Å and all at 6.43 Å) lies 58 meV per Co higher. An order that turns over less often, as with two layers up and two down, or unevenly, as with one spin in four, lies closer to parallel spins, at +35 meV per Co in the rougher runs, but isn't counted as the best other state. The list leaves out further states, from +72 up."]}}